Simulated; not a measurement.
{"material": "amorphous Ta₀.₉Be₀.₁O₁.₄₃N₀.₆₁ on 4H-SiC", "family": "amorphous insulators on GaN and silicon carbide", "design": {"channel": "4H-SiC", "host": "Ta", "guest": "Be", "share": 0.1, "nitrogen": 0.3}, "what": "one periodic stack of amorphous Ta₀.₉Be₀.₁O₁.₄₃N₀.₆₁ and 4H-SiC(0001), with two interfaces", "formula": "Be3Ta29C120H24N23O53Si120", "method": "Quenched from the melt with the learned potential PET-MAD, and partly relaxed in r²SCAN with the channel's inner planes held. The barriers use this stack's line-up, HSE06 edges for the channel, and dielectric-dependent PBE0 edges for the vibrating glass. The channel is two mirrored halves, whose backs are capped with hydrogen and face each other across a gap.", "check_against_measurements": {"summary": "Barriers for holes were compared with 18 photoemission values from three groups, mostly of simple oxides on GaN. A change of insulator within one group's values was 0.63 eV off, against 1.03 eV for predicting no change, but among the metal oxides alone it was hardly better than predicting no change. Barriers for electrons failed the same check (1.6 eV off, no better than no change), and oxynitrides, the interface's own dipole and the other properties are unchecked.", "properties": {"barrier for holes": {"bar": "missed, with an error in a change of 0.63 eV, where 0.5 was allowed and predicting no change gives 1.03", "least_change_taken_as_resolved": "0.65 eV"}}, "failed": {"barrier for electrons": "an error in a change of 1.63 eV, against a bar of 0.50 and 1.60 for predicting no change"}}, "known_limit": "Against 12 measured cases on GaN and SiC, ten of this method's conduction edges were within about 0.8 eV, as often high as low. MgO's was about 3 eV too low, and that of an oxide of Al and Ti 1.5 eV too high. So a change in the barrier for electrons between insulators was no better than predicting none.", "caveats": ["By our own rule, a cell is partly crystallised if its cations' strongest Bragg peak is over half a perfect crystal's. Glassy ones have 0.15 to 0.4 of it, and some lie between.", "The hybrid's gaps of these glasses can miss those of real films by about 2 eV either way. Silica's is 9.9 eV against a measured 8.9 (Afanas'ev and Stesmans, 2000), and MgO's barriers on GaN are 2.3 eV for holes and 0.1 for electrons, against a measured 1.2 and 2.8 (Supardan and colleagues, 2019)."], "quench_ps": 14.1, "partly_crystallised": false, "strongest_bragg_peak_of_the_cations": 0.377, "barriers_ev": {"electrons": -0.596, "holes": 1.337}, "r2scan_gap_at_one_k_point_ev": 2.015, "largest_force_left_ev_angstrom": 0.12, "structure_from_learned_potential": {"lattice_angstrom": [[9.228, 5.328, 0.0], [-9.228, 5.328, 0.0], [0.0, 0.0, 45.629]], "sites_fractional": [["Si", 0.998, 0.5036, 0.6001], ["Si", 0.1655, 0.8349, 0.6014], ["Si", 0.9996, 0.9975, 0.602], ["Si", 0.1672, 0.3355, 0.6003], ["Si", 0.331, 0.6666, 0.6004], ["Si", 0.3318, 0.1686, 0.6008], ["Si", 0.4984, 0.5022, 0.601], ["Si", 0.6637, 0.8335, 0.6003], ["Si", 0.4974, 0.0014, 0.6007], ["Si", 0.6673, 0.334, 0.6], ["Si", 0.8311, 0.6675, 0.6024], ["Si", 0.831, 0.1661, 0.6], ["C", 0.166, 0.6685, 0.5868], ["C", 0.3314, 0.0004, 0.5866], ["C", 0.1633, 0.1662, 0.5874], ["C", 0.3327, 0.5014, 0.5863], ["C", 0.4978, 0.8343, 0.5868], ["C", 0.5003, 0.3351, 0.5874], ["C", 0.6667, 0.6682, 0.5873], ["C", 0.8336, 0.9998, 0.5878], ["C", 0.6648, 0.1665, 0.5864], ["C", 0.8309, 0.5021, 0.5867], ["C", 0.9979, 0.8319, 0.5875], ["C", 0.9985, 0.3342, 0.5874], ["Si", 0.1668, 0.6674, 0.5455], ["Si", 0.3329, 0.9998, 0.5456], ["Si", 0.1658, 0.1661, 0.5458], ["Si", 0.3334, 0.5004, 0.5453], ["Si", 0.4993, 0.8334, 0.5455], ["Si", 0.5001, 0.3336, 0.5457], ["Si", 0.6669, 0.6669, 0.5457], ["Si", 0.8337, 0.9998, 0.5458], ["Si", 0.666, 0.1665, 0.5452], ["Si", 0.8328, 0.5009, 0.5455], ["Si", 0.9996, 0.8329, 0.5459], ["Si", 0.9998, 0.3335, 0.5456], ["C", 0.1667, 0.5, 0.5317], ["C", 0.3333, 0.8333, 0.5317], ["C", 0.1667, 1.0, 0.5317], ["C", 0.3333, 0.3333, 0.5317], ["C", 0.5, 0.6667, 0.5317], ["C", 0.5, 0.1667, 0.5317], ["C", 0.6667, 0.5, 0.5317], ["C", 0.8333, 0.8333, 0.5317], ["C", 0.6667, 1.0, 0.5317], ["C", 0.8333, 0.3333, 0.5317], ["C", 0.0, 0.6667, 0.5317], ["C", 0.0, 0.1667, 0.5317], ["Si", 0.1667, 0.5, 0.4902], ["Si", 0.3333, 0.8333, 0.4902], ["Si", 0.1667, 1.0, 0.4902], ["Si", 0.3333, 0.3333, 0.4902], ["Si", 0.5, 0.6667, 0.4902], ["Si", 0.5, 0.1667, 0.4902], ["Si", 0.6667, 0.5, 0.4902], ["Si", 0.8333, 0.8333, 0.4902], ["Si", 0.6667, 1.0, 0.4902], ["Si", 0.8333, 0.3333, 0.4902], ["Si", 0.0, 0.6667, 0.4902], ["Si", 0.0, 0.1667, 0.4902], ["C", 0.1667, 0.6667, 0.4764], ["C", 0.3333, 0.0, 0.4764], ["C", 0.1667, 0.1667, 0.4764], ["C", 0.3333, 0.5, 0.4764], ["C", 0.5, 0.8333, 0.4764], ["C", 0.5, 0.3333, 0.4764], ["C", 0.6667, 0.6667, 0.4764], ["C", 0.8333, 0.0, 0.4764], ["C", 0.6667, 0.1667, 0.4764], ["C", 0.8333, 0.5, 0.4764], ["C", 0.0, 0.8333, 0.4764], ["C", 0.0, 0.3333, 0.4764], ["Si", 0.1667, 0.6667, 0.435], ["Si", 0.3333, 0.0, 0.435], ["Si", 0.1667, 0.1667, 0.435], ["Si", 0.3333, 0.5, 0.435], ["Si", 0.5, 0.8333, 0.435], ["Si", 0.5, 0.3333, 0.435], ["Si", 0.6667, 0.6667, 0.435], ["Si", 0.8333, 0.0, 0.435], ["Si", 0.6667, 0.1667, 0.435], ["Si", 0.8333, 0.5, 0.435], ["Si", 0.0, 0.8333, 0.435], ["Si", 0.0, 0.3333, 0.435], ["C", 1.0, 0.5, 0.4214], ["C", 0.1667, 0.8333, 0.4214], ["C", 0.0, 0.0, 0.4214], ["C", 0.1667, 0.3333, 0.4214], ["C", 0.3333, 0.6667, 0.4214], ["C", 0.3333, 0.1667, 0.4214], ["C", 0.5, 0.5, 0.4214], ["C", 0.6667, 0.8333, 0.4214], ["C", 0.5, 1.0, 0.4214], ["C", 0.6667, 0.3333, 0.4214], ["C", 0.8333, 0.6667, 0.4214], ["C", 0.8333, 0.1667, 0.4214], ["Si", 1.0, 0.5, 0.3799], ["Si", 0.1667, 0.8333, 0.3799], ["Si", 0.0, 0.0, 0.3799], ["Si", 0.1667, 0.3333, 0.3799], ["Si", 0.3333, 0.6667, 0.3799], ["Si", 0.3333, 0.1667, 0.3799], ["Si", 0.5, 0.5, 0.3799], ["Si", 0.6667, 0.8333, 0.3799], ["Si", 0.5, 1.0, 0.3799], ["Si", 0.6667, 0.3333, 0.3799], ["Si", 0.8333, 0.6667, 0.3799], ["Si", 0.8333, 0.1667, 0.3799], ["C", 0.1667, 0.6667, 0.366], ["C", 0.3333, 0.0, 0.366], ["C", 0.1667, 0.1667, 0.366], ["C", 0.3333, 0.5, 0.366], ["C", 0.5, 0.8333, 0.366], ["C", 0.5, 0.3333, 0.366], ["C", 0.6667, 0.6667, 0.366], ["C", 0.8333, 0.0, 0.366], ["C", 0.6667, 0.1667, 0.366], ["C", 0.8333, 0.5, 0.366], ["C", 0.0, 0.8333, 0.366], ["C", 0.0, 0.3333, 0.366], ["H", 0.1667, 0.6667, 0.3426], ["H", 0.3333, 0.0, 0.3426], ["H", 0.1667, 0.1667, 0.3426], ["H", 0.3333, 0.5, 0.3426], ["H", 0.5, 0.8333, 0.3426], ["H", 0.5, 0.3333, 0.3426], ["H", 0.6667, 0.6667, 0.3426], ["H", 0.8333, 0.0, 0.3426], ["H", 0.6667, 0.1667, 0.3426], ["H", 0.8333, 0.5, 0.3426], ["H", 0.0, 0.8333, 0.3426], ["H", 0.0, 0.3333, 0.3426], ["Si", 0.9995, 0.5042, 0.0007], ["Si", 0.1663, 0.8348, 0.0007], ["Si", 0.9952, 0.0027, 0.9986], ["Si", 0.1676, 0.3351, 0.9983], ["Si", 0.3301, 0.6667, 0.9996], ["Si", 0.3308, 0.1664, 0.0005], ["Si", 0.4978, 0.493, 0.9976], ["Si", 0.6658, 0.8328, 0.9996], ["Si", 0.4996, 0.0055, 0.9998], ["Si", 0.6704, 0.3358, 0.0017], ["Si", 0.8324, 0.6671, 0.0014], ["Si", 0.8293, 0.1646, 0.9994], ["C", 0.1667, 0.6682, 0.0144], ["C", 0.3318, 0.001, 0.014], ["C", 0.1642, 0.168, 0.013], ["C", 0.3347, 0.5012, 0.0126], ["C", 0.4978, 0.8344, 0.0122], ["C", 0.4999, 0.3321, 0.0138], ["C", 0.6621, 0.6637, 0.0128], ["C", 0.83, 0.9993, 0.0143], ["C", 0.6664, 0.1677, 0.0146], ["C", 0.8344, 0.5023, 0.0154], ["C", 0.9995, 0.8367, 0.0132], ["C", 0.9994, 0.3343, 0.0124], ["Si", 0.1667, 0.6668, 0.0554], ["Si", 0.3332, 0.0003, 0.0552], ["Si", 0.1658, 0.167, 0.0546], ["Si", 0.3339, 0.5002, 0.0545], ["Si", 0.4997, 0.8336, 0.0546], ["Si", 0.4999, 0.3334, 0.0551], ["Si", 0.6652, 0.6657, 0.0547], ["Si", 0.8329, 0.9999, 0.0551], ["Si", 0.6667, 0.1666, 0.0554], ["Si", 0.8337, 0.5003, 0.0559], ["Si", 0.0, 0.8344, 0.0549], ["Si", 0.9999, 0.3332, 0.0544], ["C", 0.1667, 0.5, 0.0689], ["C", 0.3333, 0.8333, 0.0689], ["C", 0.1667, 1.0, 0.0689], ["C", 0.3333, 0.3333, 0.0689], ["C", 0.5, 0.6667, 0.0689], ["C", 0.5, 0.1667, 0.0689], ["C", 0.6667, 0.5, 0.0689], ["C", 0.8333, 0.8333, 0.0689], ["C", 0.6667, 1.0, 0.0689], ["C", 0.8333, 0.3333, 0.0689], ["C", 0.0, 0.6667, 0.0689], ["C", 0.0, 0.1667, 0.0689], ["Si", 0.1667, 0.5, 0.1104], ["Si", 0.3333, 0.8333, 0.1104], ["Si", 0.1667, 1.0, 0.1104], ["Si", 0.3333, 0.3333, 0.1104], ["Si", 0.5, 0.6667, 0.1104], ["Si", 0.5, 0.1667, 0.1104], ["Si", 0.6667, 0.5, 0.1104], ["Si", 0.8333, 0.8333, 0.1104], ["Si", 0.6667, 1.0, 0.1104], ["Si", 0.8333, 0.3333, 0.1104], ["Si", 0.0, 0.6667, 0.1104], ["Si", 0.0, 0.1667, 0.1104], ["C", 0.1667, 0.6667, 0.1242], ["C", 0.3333, 0.0, 0.1242], ["C", 0.1667, 0.1667, 0.1242], ["C", 0.3333, 0.5, 0.1242], ["C", 0.5, 0.8333, 0.1242], ["C", 0.5, 0.3333, 0.1242], ["C", 0.6667, 0.6667, 0.1242], ["C", 0.8333, 0.0, 0.1242], ["C", 0.6667, 0.1667, 0.1242], ["C", 0.8333, 0.5, 0.1242], ["C", 0.0, 0.8333, 0.1242], ["C", 0.0, 0.3333, 0.1242], ["Si", 0.1667, 0.6667, 0.1656], ["Si", 0.3333, 0.0, 0.1656], ["Si", 0.1667, 0.1667, 0.1656], ["Si", 0.3333, 0.5, 0.1656], ["Si", 0.5, 0.8333, 0.1656], ["Si", 0.5, 0.3333, 0.1656], ["Si", 0.6667, 0.6667, 0.1656], ["Si", 0.8333, 0.0, 0.1656], ["Si", 0.6667, 0.1667, 0.1656], ["Si", 0.8333, 0.5, 0.1656], ["Si", 0.0, 0.8333, 0.1656], ["Si", 0.0, 0.3333, 0.1656], ["C", 1.0, 0.5, 0.1792], ["C", 0.1667, 0.8333, 0.1792], ["C", 0.0, 0.0, 0.1792], ["C", 0.1667, 0.3333, 0.1792], ["C", 0.3333, 0.6667, 0.1792], ["C", 0.3333, 0.1667, 0.1792], ["C", 0.5, 0.5, 0.1792], ["C", 0.6667, 0.8333, 0.1792], ["C", 0.5, 1.0, 0.1792], ["C", 0.6667, 0.3333, 0.1792], ["C", 0.8333, 0.6667, 0.1792], ["C", 0.8333, 0.1667, 0.1792], ["Si", 1.0, 0.5, 0.2207], ["Si", 0.1667, 0.8333, 0.2207], ["Si", 0.0, 0.0, 0.2207], ["Si", 0.1667, 0.3333, 0.2207], ["Si", 0.3333, 0.6667, 0.2207], ["Si", 0.3333, 0.1667, 0.2207], ["Si", 0.5, 0.5, 0.2207], ["Si", 0.6667, 0.8333, 0.2207], ["Si", 0.5, 1.0, 0.2207], ["Si", 0.6667, 0.3333, 0.2207], ["Si", 0.8333, 0.6667, 0.2207], ["Si", 0.8333, 0.1667, 0.2207], ["C", 0.1667, 0.6667, 0.2345], ["C", 0.3333, 0.0, 0.2345], ["C", 0.1667, 0.1667, 0.2345], ["C", 0.3333, 0.5, 0.2345], ["C", 0.5, 0.8333, 0.2345], ["C", 0.5, 0.3333, 0.2345], ["C", 0.6667, 0.6667, 0.2345], ["C", 0.8333, 0.0, 0.2345], ["C", 0.6667, 0.1667, 0.2345], ["C", 0.8333, 0.5, 0.2345], ["C", 0.0, 0.8333, 0.2345], ["C", 0.0, 0.3333, 0.2345], ["H", 0.1667, 0.6667, 0.258], ["H", 0.3333, 0.0, 0.258], ["H", 0.1667, 0.1667, 0.258], ["H", 0.3333, 0.5, 0.258], ["H", 0.5, 0.8333, 0.258], ["H", 0.5, 0.3333, 0.258], ["H", 0.6667, 0.6667, 0.258], ["H", 0.8333, 0.0, 0.258], ["H", 0.6667, 0.1667, 0.258], ["H", 0.8333, 0.5, 0.258], ["H", 0.0, 0.8333, 0.258], ["H", 0.0, 0.3333, 0.258], ["N", 0.3092, 0.8587, 0.907], ["Ta", 0.8795, 0.8703, 0.739], ["N", 0.4204, 0.1665, 0.7935], ["Ta", 0.4027, 0.3006, 0.9322], ["O", 0.1855, 0.3495, 0.636], ["N", 0.2397, 0.7556, 0.8445], ["O", 0.6251, 0.4091, 0.7416], ["Ta", 0.9793, 0.8241, 0.6639], ["N", 0.8966, 0.8528, 0.6997], ["O", 0.1661, 0.5196, 0.9192], ["N", 0.8231, 0.6673, 0.6416], ["O", 0.1708, 0.6862, 0.7464], ["N", 0.824, 0.3365, 0.684], ["O", 0.413, 0.0837, 0.8544], ["Ta", 0.1487, 0.6347, 0.6632], ["N", 0.8239, 0.3421, 0.9169], ["O", 0.6464, 0.8322, 0.6362], ["O", 0.7259, 0.5564, 0.9121], ["Ta", 0.8862, 0.4468, 0.8308], ["O", 0.1157, 0.3886, 0.7468], ["O", 0.1832, 0.3541, 0.9625], ["O", 0.8743, 0.1607, 0.7234], ["N", 0.4945, 0.391, 0.8422], ["Ta", 0.3727, 0.7349, 0.822], ["O", 0.3508, 0.2725, 0.7403], ["O", 0.6903, 0.6633, 0.8668], ["Be", 0.8408, 0.4319, 0.6537], ["O", 0.7172, 0.2839, 0.8468], ["O", 0.0428, 0.0271, 0.7558], ["Ta", 0.267, 0.9048, 0.8701], ["O", 0.3379, 0.8231, 0.6849], ["N", 0.2651, 0.9756, 0.7541], ["O", 0.708, 0.8828, 0.7472], ["O", 0.6736, 0.8339, 0.9635], ["N", 0.1474, 0.4819, 0.6872], ["O", 0.4218, 0.4498, 0.9018], ["O", 0.4873, 0.461, 0.9617], ["Ta", 0.2419, 0.8409, 0.7207], ["Ta", 0.4858, 0.5334, 0.8646], ["O", 0.2813, 0.6021, 0.7918], ["O", 0.6946, 0.3471, 0.966], ["O", 0.0374, 0.1406, 0.8535], ["O", 0.3055, 0.6532, 0.963], ["Be", 0.2315, 0.4987, 0.9486], ["O", 0.9847, 0.1807, 0.9096], ["O", 0.6386, 0.4904, 0.6855], ["O", 0.2298, 0.1555, 0.909], ["N", 0.8869, 0.89, 0.9058], ["Ta", 0.2487, 0.146, 0.7686], ["Ta", 0.7939, 0.4994, 0.7645], ["N", 0.3266, 0.1592, 0.6376], ["Ta", 0.3306, 0.0203, 0.6595], ["Ta", 0.5051, 0.3367, 0.7065], ["O", 0.9937, 0.9745, 0.6382], ["Ta", 0.9927, 0.3591, 0.9025], ["N", 0.9994, 0.6631, 0.9143], ["O", 0.3283, 0.1726, 0.9649], ["N", 0.3272, 0.6652, 0.639], ["O", 0.9949, 0.3889, 0.8621], ["Ta", 0.9783, 0.3647, 0.7124], ["O", 0.2121, 0.9808, 0.6946], ["O", 0.4982, 0.7098, 0.8457], ["Ta", 0.4515, 0.0261, 0.7721], ["O", 0.3486, 0.3492, 0.6897], ["O", 0.5048, 0.0271, 0.9645], ["O", 0.9747, 0.0073, 0.9635], ["O", 0.8427, 0.697, 0.7572], ["N", 0.9149, 0.4531, 0.7429], ["N", 0.6431, 0.9961, 0.688], ["O", 0.1761, 0.8326, 0.9649], ["O", 0.0024, 0.526, 0.9648], ["O", 0.0606, 0.7086, 0.692], ["Ta", 0.119, 0.3086, 0.8288], ["N", 0.4978, 0.5093, 0.6384], ["O", 0.9015, 0.5973, 0.8547], ["O", 0.4743, 0.6582, 0.6862], ["O", 0.4513, 0.9088, 0.7354], ["N", 0.1644, 0.838, 0.6399], ["Ta", 0.5065, 0.8161, 0.664], ["N", 0.9945, 0.514, 0.6373], ["Ta", 0.6742, 0.0225, 0.7294], ["Ta", 0.6541, 0.149, 0.9362], ["O", 0.6415, 0.1472, 0.7557], ["O", 0.7117, 0.3931, 0.8012], ["O", 0.5098, 0.1767, 0.6882], ["O", 0.0826, 0.9012, 0.8705], ["O", 0.4741, 0.915, 0.8017], ["Ta", 0.805, 0.9828, 0.9378], ["N", 0.4994, 0.005, 0.6392], ["N", 0.8061, 0.145, 0.9622], ["O", 0.8292, 0.6513, 0.9661], ["O", 0.2767, 0.4584, 0.8474], ["N", 0.6744, 0.0147, 0.9139], ["Ta", 0.0908, 0.5089, 0.7722], ["O", 0.8135, 0.1593, 0.6359], ["N", 0.0039, 0.3708, 0.8072], ["O", 0.9652, 0.5813, 0.7949], ["Be", 0.6536, 0.5615, 0.6551], ["Ta", 0.535, 0.2526, 0.8303], ["Ta", 0.8655, 0.7057, 0.8872], ["O", 0.1905, 0.2364, 0.7997], ["Ta", 0.3328, 0.4743, 0.6627], ["O", 0.6908, 0.3353, 0.6364], ["Ta", 0.8351, 0.5153, 0.9393], ["Ta", 0.6829, 0.1643, 0.6635], ["O", 0.5244, 0.2387, 0.9203], ["Ta", 0.1828, 0.7202, 0.9335], ["Ta", 0.0526, 0.0567, 0.8897]]}, "structure_after_r2scan": {"lattice_angstrom": [[9.228, 5.328, 0.0], [-9.228, 5.328, 0.0], [0.0, 0.0, 45.629]], "sites_fractional": [["Si", 0.9988, 0.502, 0.6002], ["Si", 0.1659, 0.8337, 0.6012], ["Si", 0.9996, 0.9964, 0.6016], ["Si", 0.1681, 0.334, 0.6004], ["Si", 0.3318, 0.6651, 0.6004], ["Si", 0.3327, 0.167, 0.601], ["Si", 0.4992, 0.5005, 0.6009], ["Si", 0.6644, 0.8322, 0.5999], ["Si", 0.4989, 0.0002, 0.6006], ["Si", 0.6688, 0.3326, 0.6], ["Si", 0.8307, 0.6656, 0.6019], ["Si", 0.8318, 0.1645, 0.5998], ["C", 0.1668, 0.6675, 0.5868], ["C", 0.3324, 0.9995, 0.5867], ["C", 0.1642, 0.1651, 0.5875], ["C", 0.3332, 0.5, 0.5863], ["C", 0.4984, 0.8331, 0.5868], ["C", 0.5013, 0.3336, 0.5875], ["C", 0.6666, 0.667, 0.587], ["C", 0.8339, 0.9985, 0.5875], ["C", 0.6659, 0.1656, 0.5864], ["C", 0.8318, 0.5007, 0.5867], ["C", 0.9984, 0.831, 0.5873], ["C", 0.9995, 0.3331, 0.5876], ["Si", 0.1669, 0.6672, 0.5455], ["Si", 0.333, 0.9995, 0.5455], ["Si", 0.1659, 0.1659, 0.5458], ["Si", 0.3335, 0.5002, 0.5453], ["Si", 0.4992, 0.8331, 0.5454], ["Si", 0.5003, 0.3333, 0.5458], ["Si", 0.6669, 0.6665, 0.5456], ["Si", 0.8338, 0.9996, 0.5456], ["Si", 0.666, 0.1663, 0.5452], ["Si", 0.8329, 0.5005, 0.5454], ["Si", 0.9996, 0.8326, 0.5457], ["Si", 1.0, 0.3333, 0.5457], ["C", 0.1667, 0.5, 0.5317], ["C", 0.3333, 0.8333, 0.5317], ["C", 0.1667, 1.0, 0.5317], ["C", 0.3333, 0.3333, 0.5317], ["C", 0.5, 0.6667, 0.5317], ["C", 0.5, 0.1667, 0.5317], ["C", 0.6667, 0.5, 0.5317], ["C", 0.8333, 0.8333, 0.5317], ["C", 0.6667, 1.0, 0.5317], ["C", 0.8333, 0.3333, 0.5317], ["C", 0.0, 0.6667, 0.5317], ["C", 0.0, 0.1667, 0.5317], ["Si", 0.1667, 0.5, 0.4902], ["Si", 0.3333, 0.8333, 0.4902], ["Si", 0.1667, 1.0, 0.4902], ["Si", 0.3333, 0.3333, 0.4902], ["Si", 0.5, 0.6667, 0.4902], ["Si", 0.5, 0.1667, 0.4902], ["Si", 0.6667, 0.5, 0.4902], ["Si", 0.8333, 0.8333, 0.4902], ["Si", 0.6667, 1.0, 0.4902], ["Si", 0.8333, 0.3333, 0.4902], ["Si", 0.0, 0.6667, 0.4902], ["Si", 0.0, 0.1667, 0.4902], ["C", 0.1667, 0.6667, 0.4764], ["C", 0.3333, 0.0, 0.4764], ["C", 0.1667, 0.1667, 0.4764], ["C", 0.3333, 0.5, 0.4764], ["C", 0.5, 0.8333, 0.4764], ["C", 0.5, 0.3333, 0.4764], ["C", 0.6667, 0.6667, 0.4764], ["C", 0.8333, 0.0, 0.4764], ["C", 0.6667, 0.1667, 0.4764], ["C", 0.8333, 0.5, 0.4764], ["C", 0.0, 0.8333, 0.4764], ["C", 0.0, 0.3333, 0.4764], ["Si", 0.1667, 0.6667, 0.435], ["Si", 0.3333, 0.0, 0.435], ["Si", 0.1667, 0.1667, 0.435], ["Si", 0.3333, 0.5, 0.435], ["Si", 0.5, 0.8333, 0.435], ["Si", 0.5, 0.3333, 0.435], ["Si", 0.6667, 0.6667, 0.435], ["Si", 0.8333, 0.0, 0.435], ["Si", 0.6667, 0.1667, 0.435], ["Si", 0.8333, 0.5, 0.435], ["Si", 0.0, 0.8333, 0.435], ["Si", 0.0, 0.3333, 0.435], ["C", 1.0, 0.5, 0.4214], ["C", 0.1667, 0.8333, 0.4214], ["C", 0.0, 0.0, 0.4214], ["C", 0.1667, 0.3333, 0.4214], ["C", 0.3333, 0.6667, 0.4214], ["C", 0.3333, 0.1667, 0.4214], ["C", 0.5, 0.5, 0.4214], ["C", 0.6667, 0.8333, 0.4214], ["C", 0.5, 1.0, 0.4214], ["C", 0.6667, 0.3333, 0.4214], ["C", 0.8333, 0.6667, 0.4214], ["C", 0.8333, 0.1667, 0.4214], ["Si", 1.0, 0.5, 0.3799], ["Si", 0.1667, 0.8333, 0.3799], ["Si", 0.0, 0.0, 0.3799], ["Si", 0.1667, 0.3333, 0.3799], ["Si", 0.3333, 0.6667, 0.3799], ["Si", 0.3333, 0.1667, 0.3799], ["Si", 0.5, 0.5, 0.3799], ["Si", 0.6667, 0.8333, 0.3799], ["Si", 0.5, 1.0, 0.3799], ["Si", 0.6667, 0.3333, 0.3799], ["Si", 0.8333, 0.6667, 0.3799], ["Si", 0.8333, 0.1667, 0.3799], ["C", 0.1667, 0.6667, 0.366], ["C", 0.3333, 0.0, 0.366], ["C", 0.1667, 0.1667, 0.366], ["C", 0.3333, 0.5, 0.366], ["C", 0.5, 0.8333, 0.366], ["C", 0.5, 0.3333, 0.366], ["C", 0.6667, 0.6667, 0.366], ["C", 0.8333, 0.0, 0.366], ["C", 0.6667, 0.1667, 0.366], ["C", 0.8333, 0.5, 0.366], ["C", 0.0, 0.8333, 0.366], ["C", 0.0, 0.3333, 0.366], ["H", 0.1667, 0.6667, 0.3426], ["H", 0.3333, 0.0, 0.3426], ["H", 0.1667, 0.1667, 0.3426], ["H", 0.3333, 0.5, 0.3426], ["H", 0.5, 0.8333, 0.3426], ["H", 0.5, 0.3333, 0.3426], ["H", 0.6667, 0.6667, 0.3426], ["H", 0.8333, 0.0, 0.3426], ["H", 0.6667, 0.1667, 0.3426], ["H", 0.8333, 0.5, 0.3426], ["H", 0.0, 0.8333, 0.3426], ["H", 0.0, 0.3333, 0.3426], ["Si", 0.0012, 0.5039, 0.0008], ["Si", 0.1679, 0.8343, 0.0009], ["Si", 0.9969, 0.0015, 0.9987], ["Si", 0.1689, 0.3346, 0.9985], ["Si", 0.3315, 0.6661, 1.0], ["Si", 0.3321, 0.1659, 0.0005], ["Si", 0.4995, 0.4932, 0.998], ["Si", 0.667, 0.8318, 0.9997], ["Si", 0.5008, 0.0051, 0.9998], ["Si", 0.6721, 0.3349, 0.0018], ["Si", 0.8335, 0.6659, 0.0015], ["Si", 0.8311, 0.1637, 0.9995], ["C", 0.1681, 0.6679, 0.0145], ["C", 0.3331, 0.0007, 0.0139], ["C", 0.1655, 0.1672, 0.0129], ["C", 0.336, 0.5007, 0.0127], ["C", 0.4994, 0.8343, 0.0121], ["C", 0.5014, 0.3315, 0.0137], ["C", 0.6638, 0.6635, 0.0128], ["C", 0.8315, 0.9985, 0.0142], ["C", 0.6679, 0.167, 0.0145], ["C", 0.8356, 0.5016, 0.0154], ["C", 0.0007, 0.8356, 0.013], ["C", 0.0006, 0.3337, 0.0122], ["Si", 0.1668, 0.6667, 0.0555], ["Si", 0.3334, 0.0003, 0.0552], ["Si", 0.1659, 0.1667, 0.0546], ["Si", 0.3341, 0.5001, 0.0546], ["Si", 0.4999, 0.8335, 0.0546], ["Si", 0.5002, 0.3332, 0.0551], ["Si", 0.6654, 0.6656, 0.0548], ["Si", 0.833, 0.9997, 0.0551], ["Si", 0.6669, 0.1665, 0.0554], ["Si", 0.8339, 0.5001, 0.0559], ["Si", 0.0002, 0.8342, 0.0549], ["Si", 1.0, 0.3331, 0.0545], ["C", 0.1667, 0.5, 0.0689], ["C", 0.3333, 0.8333, 0.0689], ["C", 0.1667, 1.0, 0.0689], ["C", 0.3333, 0.3333, 0.0689], ["C", 0.5, 0.6667, 0.0689], ["C", 0.5, 0.1667, 0.0689], ["C", 0.6667, 0.5, 0.0689], ["C", 0.8333, 0.8333, 0.0689], ["C", 0.6667, 1.0, 0.0689], ["C", 0.8333, 0.3333, 0.0689], ["C", 0.0, 0.6667, 0.0689], ["C", 0.0, 0.1667, 0.0689], ["Si", 0.1667, 0.5, 0.1104], ["Si", 0.3333, 0.8333, 0.1104], ["Si", 0.1667, 1.0, 0.1104], ["Si", 0.3333, 0.3333, 0.1104], ["Si", 0.5, 0.6667, 0.1104], ["Si", 0.5, 0.1667, 0.1104], ["Si", 0.6667, 0.5, 0.1104], ["Si", 0.8333, 0.8333, 0.1104], ["Si", 0.6667, 1.0, 0.1104], ["Si", 0.8333, 0.3333, 0.1104], ["Si", 0.0, 0.6667, 0.1104], ["Si", 0.0, 0.1667, 0.1104], ["C", 0.1667, 0.6667, 0.1242], ["C", 0.3333, 0.0, 0.1242], ["C", 0.1667, 0.1667, 0.1242], ["C", 0.3333, 0.5, 0.1242], ["C", 0.5, 0.8333, 0.1242], ["C", 0.5, 0.3333, 0.1242], ["C", 0.6667, 0.6667, 0.1242], ["C", 0.8333, 0.0, 0.1242], ["C", 0.6667, 0.1667, 0.1242], ["C", 0.8333, 0.5, 0.1242], ["C", 0.0, 0.8333, 0.1242], ["C", 0.0, 0.3333, 0.1242], ["Si", 0.1667, 0.6667, 0.1656], ["Si", 0.3333, 0.0, 0.1656], ["Si", 0.1667, 0.1667, 0.1656], ["Si", 0.3333, 0.5, 0.1656], ["Si", 0.5, 0.8333, 0.1656], ["Si", 0.5, 0.3333, 0.1656], ["Si", 0.6667, 0.6667, 0.1656], ["Si", 0.8333, 0.0, 0.1656], ["Si", 0.6667, 0.1667, 0.1656], ["Si", 0.8333, 0.5, 0.1656], ["Si", 0.0, 0.8333, 0.1656], ["Si", 0.0, 0.3333, 0.1656], ["C", 1.0, 0.5, 0.1792], ["C", 0.1667, 0.8333, 0.1792], ["C", 0.0, 0.0, 0.1792], ["C", 0.1667, 0.3333, 0.1792], ["C", 0.3333, 0.6667, 0.1792], ["C", 0.3333, 0.1667, 0.1792], ["C", 0.5, 0.5, 0.1792], ["C", 0.6667, 0.8333, 0.1792], ["C", 0.5, 1.0, 0.1792], ["C", 0.6667, 0.3333, 0.1792], ["C", 0.8333, 0.6667, 0.1792], ["C", 0.8333, 0.1667, 0.1792], ["Si", 1.0, 0.5, 0.2207], ["Si", 0.1667, 0.8333, 0.2207], ["Si", 0.0, 0.0, 0.2207], ["Si", 0.1667, 0.3333, 0.2207], ["Si", 0.3333, 0.6667, 0.2207], ["Si", 0.3333, 0.1667, 0.2207], ["Si", 0.5, 0.5, 0.2207], ["Si", 0.6667, 0.8333, 0.2207], ["Si", 0.5, 1.0, 0.2207], ["Si", 0.6667, 0.3333, 0.2207], ["Si", 0.8333, 0.6667, 0.2207], ["Si", 0.8333, 0.1667, 0.2207], ["C", 0.1667, 0.6667, 0.2345], ["C", 0.3333, 0.0, 0.2345], ["C", 0.1667, 0.1667, 0.2345], ["C", 0.3333, 0.5, 0.2345], ["C", 0.5, 0.8333, 0.2345], ["C", 0.5, 0.3333, 0.2345], ["C", 0.6667, 0.6667, 0.2345], ["C", 0.8333, 0.0, 0.2345], ["C", 0.6667, 0.1667, 0.2345], ["C", 0.8333, 0.5, 0.2345], ["C", 0.0, 0.8333, 0.2345], ["C", 0.0, 0.3333, 0.2345], ["H", 0.1667, 0.6667, 0.258], ["H", 0.3333, 0.0, 0.258], ["H", 0.1667, 0.1667, 0.258], ["H", 0.3333, 0.5, 0.258], ["H", 0.5, 0.8333, 0.258], ["H", 0.5, 0.3333, 0.258], ["H", 0.6667, 0.6667, 0.258], ["H", 0.8333, 0.0, 0.258], ["H", 0.6667, 0.1667, 0.258], ["H", 0.8333, 0.5, 0.258], ["H", 0.0, 0.8333, 0.258], ["H", 0.0, 0.3333, 0.258], ["N", 0.3166, 0.8582, 0.9079], ["Ta", 0.8905, 0.8656, 0.7388], ["N", 0.4305, 0.1558, 0.7941], ["Ta", 0.4082, 0.3023, 0.9328], ["O", 0.1883, 0.3477, 0.6361], ["N", 0.2451, 0.7462, 0.8464], ["O", 0.6314, 0.4016, 0.7416], ["Ta", 0.9796, 0.8207, 0.6626], ["N", 0.9091, 0.8541, 0.6992], ["O", 0.1712, 0.5179, 0.9193], ["N", 0.8228, 0.6641, 0.6411], ["O", 0.1763, 0.6772, 0.7456], ["N", 0.83, 0.3329, 0.6838], ["O", 0.4233, 0.0786, 0.8551], ["Ta", 0.1508, 0.6326, 0.6631], ["N", 0.8304, 0.341, 0.9168], ["O", 0.649, 0.8298, 0.6359], ["O", 0.7351, 0.5603, 0.9119], ["Ta", 0.8945, 0.4427, 0.8309], ["O", 0.1231, 0.3833, 0.7456], ["O", 0.1846, 0.3522, 0.9626], ["O", 0.8806, 0.1531, 0.7227], ["N", 0.4922, 0.3822, 0.8426], ["Ta", 0.3704, 0.7083, 0.8252], ["O", 0.3565, 0.2609, 0.7403], ["O", 0.7048, 0.6566, 0.8648], ["Be", 0.8424, 0.4299, 0.6539], ["O", 0.7242, 0.282, 0.8473], ["O", 0.0523, 0.0209, 0.7567], ["Ta", 0.2749, 0.9012, 0.8707], ["O", 0.3419, 0.8199, 0.6846], ["N", 0.2718, 0.9648, 0.7555], ["O", 0.7158, 0.8724, 0.7458], ["O", 0.6749, 0.831, 0.9634], ["N", 0.1511, 0.4803, 0.6869], ["O", 0.4314, 0.4544, 0.9014], ["O", 0.491, 0.4624, 0.962], ["Ta", 0.2495, 0.8377, 0.721], ["Ta", 0.5003, 0.5363, 0.8646], ["O", 0.2832, 0.5903, 0.7915], ["O", 0.6999, 0.3454, 0.966], ["O", 0.0567, 0.1492, 0.8533], ["O", 0.3076, 0.6513, 0.9632], ["Be", 0.2352, 0.4972, 0.9488], ["O", 0.991, 0.1792, 0.9093], ["O", 0.6449, 0.491, 0.6857], ["O", 0.2386, 0.1583, 0.9088], ["N", 0.8937, 0.8896, 0.9052], ["Ta", 0.258, 0.1373, 0.7691], ["Ta", 0.8002, 0.4934, 0.7647], ["N", 0.3286, 0.1558, 0.6379], ["Ta", 0.335, 0.0187, 0.6598], ["Ta", 0.5112, 0.3356, 0.7065], ["O", 0.9944, 0.9728, 0.6379], ["Ta", 0.999, 0.3583, 0.9023], ["N", 0.0057, 0.6608, 0.9142], ["O", 0.3323, 0.1725, 0.9647], ["N", 0.3298, 0.6636, 0.6391], ["O", 0.0065, 0.3879, 0.8617], ["Ta", 0.9829, 0.3579, 0.7122], ["O", 0.224, 0.9805, 0.6959], ["O", 0.5174, 0.7202, 0.849], ["Ta", 0.4575, 0.0094, 0.774], ["O", 0.3545, 0.3506, 0.6904], ["O", 0.5071, 0.0278, 0.9643], ["O", 0.9774, 0.0048, 0.9634], ["O", 0.8543, 0.69, 0.7559], ["N", 0.9153, 0.4398, 0.7428], ["N", 0.6462, 0.9937, 0.6879], ["O", 0.1793, 0.8321, 0.9649], ["O", 0.006, 0.5263, 0.9647], ["O", 0.0658, 0.7069, 0.6921], ["Ta", 0.1349, 0.3137, 0.8278], ["N", 0.4996, 0.507, 0.6384], ["O", 0.9139, 0.5942, 0.8545], ["O", 0.4784, 0.6566, 0.6859], ["O", 0.4585, 0.9056, 0.7352], ["N", 0.166, 0.8359, 0.6401], ["Ta", 0.5117, 0.8158, 0.664], ["N", 0.996, 0.514, 0.6374], ["Ta", 0.6827, 0.0148, 0.7298], ["Ta", 0.6582, 0.147, 0.9364], ["O", 0.6527, 0.1284, 0.759], ["O", 0.7177, 0.3913, 0.8019], ["O", 0.516, 0.1779, 0.6874], ["O", 0.0924, 0.9025, 0.8707], ["O", 0.4658, 0.8872, 0.8024], ["Ta", 0.8074, 0.9789, 0.9383], ["N", 0.5004, 0.0012, 0.6393], ["N", 0.8091, 0.1412, 0.9619], ["O", 0.8302, 0.6486, 0.966], ["O", 0.2957, 0.4825, 0.8438], ["N", 0.6771, 0.0119, 0.9142], ["Ta", 0.0988, 0.5023, 0.7715], ["O", 0.8154, 0.1552, 0.6357], ["N", 0.0088, 0.36, 0.8067], ["O", 0.9738, 0.5725, 0.7944], ["Be", 0.6555, 0.5607, 0.6553], ["Ta", 0.5421, 0.2484, 0.8309], ["Ta", 0.877, 0.7075, 0.8872], ["O", 0.206, 0.2383, 0.7995], ["Ta", 0.3359, 0.4728, 0.663], ["O", 0.6932, 0.333, 0.6365], ["Ta", 0.8388, 0.5141, 0.9396], ["Ta", 0.687, 0.162, 0.6635], ["O", 0.5314, 0.2426, 0.9208], ["Ta", 0.1884, 0.7188, 0.9343], ["Ta", 0.0622, 0.059, 0.8895]]}, "definitions": "The barrier for holes is the channel's valence edge less the insulator's, and that for electrons is the insulator's conduction edge less the channel's. By our own rule, the glass's valence edge passes over one filled level for every 20 anions, which in oxides usually puts it 0.2 to 0.7 eV under the highest, and with nitrogen can put it further. Its conduction edge passes over up to as many empty levels that are spread over fewer than ten atoms.", "run_times": ["r²SCAN and HSE06 on the channel's crystal (8 atoms): 8 s on 16 vCPUs (Intel Xeon).", "melt, quench and vibrations of the glass with PET-MAD, 6 runs (101 atoms): 1,481 to 1,685 s each on 4 vCPUs (AMD EPYC).", "r²SCAN relaxation of the glass in the DFT code, 6 runs (101 atoms): 166 to 903 s each on 16 vCPUs (Intel Xeon).", "levels of the glass in the DFT code, once with HSE06 and twice with dielectric-dependent PBE0, 6 runs (101 atoms): 319 to 426 s each on 16 vCPUs (Intel Xeon).", "melt and quench of the insulator on the channel with PET-MAD, 10 runs (276 atoms): 1,083 to 1,763 s each on 16 vCPUs (AMD EPYC).", "r²SCAN relaxation of the stack in the DFT code, 10 runs (372 atoms): 235 to 681 s each on 16 vCPUs (Intel Xeon)."]}